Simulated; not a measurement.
{"formula": "Fe3B", "space_group": "I-4", "property": "surface energy and work function", "of": {"face": "(1 1 0)", "termination": "Fe, with Fe at 0.09 Å and FeB at 0.39 Å beneath it as cut"}, "method": {"name": "r²SCAN on a slab", "program": "dft", "known_error": "In our r²SCAN tests on four faces of Fe and Ni, work functions were 0.25 to 1.0 eV too low, and Fe's mean surface energy matched measurement; other magnets' are untested."}, "notes": ["The slab was started in the crystal's magnetic order, and no other was tried at the face.", "The surface stress is rough: in our test on one face of a metal, it went from 0.8 to 1.9 N/m with the mesh and the thickness.", "The moments are sizes, for each element's outermost atoms, however deep those lie. Each is within a sphere whose radius is about 0.4 of its atom's shortest bond, so a change in that bond at the face changes the value by that alone.", "The cut breaks 46.2 Fe–Fe (2.42 to 2.83 Å) and 23.1 Fe–B (2.16 to 2.40 Å) bonds per nm², for the two new faces together.", "The slab is bare and stoichiometric. A learned potential (PET-OMat) chose its cut and starting positions, from which r²SCAN relaxed it. A reconstruction may have been missed, and no other thickness was tried.", "The remaining notes are on the crystal's structure and ground state.", "A real form can lie above another if it is made at high pressure or temperature. DFT can also misrank two forms, as r²SCAN puts rutile above anatase, and hcp Co above bcc.", "r²SCAN puts the magnetic metals Cr, Fe and Co too low in energy beside many of their compounds, so one that has been made can seem unstable, most of all where that element is among its competing phases.", "r²SCAN can give a metal moments that are too large, or that the real one lacks, and can choose the wrong order."], "caution": "The crystal's structure or ground state is in some doubt; see the notes after the results.", "values": {"surface_energy_J_per_m2": 2.34, "work_function_eV": 4.23, "tensile_surface_stress_averaged_over_directions_N_per_m": 2.2, "outer_atoms_move_out_from_slab_middle_A": {"Fe": -0.04}, "moment_within_spheres_of_topmost_atoms_μB": {"Fe": 2.8}, "their_moment_within_spheres_in_the_crystal_μB": {"Fe": 2.54}}, "structure": {"cell": {"a": 8.605, "c": 4.268}, "sites": [["Fe", "8g", 0.0212, 0.1387, 0.2357], ["Fe", "8g", 0.0861, 0.6039, 1.0018], ["Fe", "8g", 0.1829, 0.715, 0.511], ["B", "8g", 0.0346, 0.2069, 0.7329]], "relaxed_in": "r²SCAN", "starting_structure": "a calculated one from the Materials Project", "slab": {"atoms": 32, "thickness_A": 12.2, "surface_cell": {"a": 4.27, "b": 6.45, "gamma": 70.7}}}, "ground_state": {"method": "r²SCAN", "program": "dft", "energy_above_hull_meV_per_atom": 38, "magnetic_order": "ferromagnetic"}, "notes_on_the_results": {"notes": ["The remaining notes are on the crystal's structure and ground state.", "Another structure of this formula, one from the Materials Project in space group Pnma, lies 16 meV per atom below the crystal."]}, "run_times": {"this_property": ["The learned potential PET-OMat, first guess at the structure, which DFT may not use (16 atoms): 7 s on 4 vCPUs (Intel Xeon).", "The learned potential PET-OMat, screening and relaxations of candidate slabs, 3 runs (at most 96 atoms): from 78 s (1 face) to 3.4 min (12 faces) on 16 vCPUs, summing to 7.3 min.", "r²SCAN relaxation in a fixed cell (32 atoms, 81 k-points, spin-polarised, cell with vacuum, 5 steps): 2.8 min on 16 vCPUs (Intel Xeon).", "r²SCAN single point, 2 runs (spin-polarised): 1.9 min (32 atoms, 169 k-points, cell with vacuum) and 4.9 min (16 atoms, 1,377 k-points) on 16 vCPUs.", "r²SCAN single point, 2 runs (16 atoms, spin-polarised): 10 s (1,456 k-points) and 12 s (1,859 k-points) on one H100 GPU.", "r²SCAN relaxation in a fixed cell, 3 runs (48 atoms, spin-polarised, cell with vacuum): from 4.4 min (36 k-points, 6 steps) to 6.6 min (36 k-points, 5 steps) on 16 vCPUs, summing to 16 min.", "r²SCAN single point, 3 runs (48 atoms, spin-polarised, cell with vacuum): from 97 s (91 k-points) to 4.5 min (81 k-points) on 16 vCPUs, summing to 9.1 min.", "Together these used 11 vCPU-hours and 23 s of an H100.", "These runs were for 4 cuts of its faces together."]}}